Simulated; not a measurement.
{"formula": "MoTe2", "space_group": "P-6m2", "property": "point defect", "of": {"defect": "Nb on Mo's site", "site": ["Mo", "2h", "1/3", "2/3", 0.3222]}, "method": {"name": "DD-RSH-CAM supercell at one k-point, with the atoms held where r²SCAN+rVV10 left them after a search in PBEsol, and corrected for its size", "program": "VASP 6.6.1, with our DFT code for the band gap and the permittivities, and pydefect 0.10.1 for the correction", "known_error": "Four deep acceptors' levels were 0.4 to 1.2 eV deeper than measured."}, "notes": ["Where Nb has a partly filled d or f shell, its levels are less sure, since its structures and spins are r²SCAN's, and a hybrid too can misplace such a shell.", "Only the nearest neighbours are listed, so longer bonds may be left out.", "The remaining notes are on the crystal's structure and ground state.", "Without spin–orbit coupling, a narrow gap in r²SCAN+rVV10 of a compound of Sb, Te, Hg or Tl can be too wide as well as too narrow."], "caution": "Some of these results are doubtful; see the notes after them.", "values": {"host_band_gap_eV": 1.23, "stable_charges": [0, -1], "further_charges_may_be_stable": true, "transition_levels": [{"charges": "0/-1", "above_valence_band_eV": 0.3, "below_conduction_band_eV": 0.94}]}, "structure": {"cell": {"a": 3.54, "c": 22.015}, "sites": [["Mo", "1a", 0, 0, 0], ["Mo", "2h", "1/3", "2/3", 0.3222], ["Te", "2g", 0, 0, 0.2406], ["Te", "2g", 0, 0, 0.4037], ["Te", "2h", "1/3", "2/3", 0.0815]], "relaxed_in": "r²SCAN+rVV10", "starting_structure": "a calculated one from the Alexandria database"}, "ground_state": {"method": "r²SCAN+rVV10", "program": "our DFT code", "energy_above_hull_meV_per_atom": 11, "magnetic_order": "none"}, "notes_on_the_results": {"notes": ["Charges from +1 to −1 were calculated, in a supercell of 81 atoms whose images lie 10.6 Å apart. There, at one mean-value k-point, away from Γ, VASP relaxed ten defect structures with PBEsol, and then, with r²SCAN+rVV10, the best at each charge that the defect held. A relaxation stops, often at its first step in the second functional, once it is predicted to gain under 4 meV more in the first or 8 meV in the second, and that gain is counted. One that runs out of steps may have up to 50 meV left. The size correction (after Kumagai and Oba) uses a static permittivity of 7.2 to 19.6 by axis. Of two sites it is on the one that is lowest at a charge of +1, by 0.07 eV in PBEsol. Its other charges were started only there, and on another site its levels may differ.", "VASP then ran DD-RSH-CAM on three of the defect's structures and on the perfect cell, with the atoms held. Those are the states that were stable in r²SCAN or might become so, and the hybrid hasn't tested any other charge. The valence-band top is the perfect cell's highest level, moved by r²SCAN's step from its k-point to the true top, and the gap of 1.2 eV is DD-RSH-CAM's by our DFT code. These values leave out spin–orbit coupling, which narrows the ground state's gap by 0.02 eV. DD-RSH-CAM's share of exact exchange falls from 100% at short range to 7% at long range, which is the inverse of the crystal's electronic permittivity, and is half way between at 0.4 Å. Where a band edge is made of d levels whose shell isn't full, DD-RSH-CAM's gap can be far too wide: by 1 to 3 eV in the monoxides from MnO to NiO (Liu et al., 2020, J. Phys.: Condens. Matter 32, 015502). In our tests it is 0.7 eV too wide in TiO₂, whose shell is empty, and in LiCoO₂, whose cobalt has no moment, it is 6.5 eV where HSE06 gives 4.2.", "A carrier is widely spread in the hybrid. In so small a cell its exchange with itself and the size correction then make its level too deep, so that isn't settled.", "A charge of +1 isn't counted, since its last carriers are probably the band's own, which only so small a cell holds near the defect.", "As the Fermi level rises through the gap, the defect's charge seems to go from +1 to 0, then −1. (+1/0) isn't settled, and came out 0.22 eV above the valence-band top and 1.02 eV below the conduction-band bottom. (0/−1) lies 0.30 eV above the valence-band top and 0.94 eV below the conduction-band bottom.", "Counting from the valence-band top, the study from r²SCAN+rVV10's energies, in HSE06's gap of 1.3 eV, has (0/−1) at 0.32 eV. That puts (0/−1) 0.96 eV below HSE06's conduction-band bottom.", "At a charge of +1, it has 6 Te at 2.74 to 2.79 Å, where Mo had 6 Te at 2.72 Å. At a charge of 0, with one unpaired electron and 57% of the atoms' spin on five Mo and one Nb, it has 6 Te at 2.75 to 2.79 Å, where Mo had 6 Te at 2.72 Å. At a charge of −1, it has 6 Te at 2.77 Å, where Mo had 6 Te at 2.72 Å.", "At a charge of +1 a carrier has a wide orbital, which in so small a cell gains up to 0.10 eV too much by exchange with itself, so it may be bound that much less.", "The remaining notes are on the crystal's structure and ground state.", "The crystal lies 11 meV per atom above another structure of this formula, a measured one (COD 9009147) in space group P6_3/mmc."]}, "run_times": {"this_property": ["Our DFT code, r²SCAN DFPT permittivity and Born charges with their ground state (9 atoms, 162 k-points, further k-points of its own for the field's response): 23 s on 16 vCPUs (AMD EPYC).", "Our DFT code, RPA@r²SCAN dielectric matrix at one q-point with its ground state (9 atoms, 9 k-points, 997 empty bands, 150 eV screening cutoff): 46 s on 16 vCPUs (AMD EPYC).", "Our DFT code, DD-RSH-CAM single point, 2 runs (9 atoms, 128 k-points): 79 to 94 s each on 16 vCPUs (AMD EPYC).", "Our DFT code, DD-RSH-CAM's screened stand-in single point with band energies (9 atoms, 128 k-points, bands at 3 k-points): 2.4 min on 16 vCPUs (AMD EPYC).", "Our DFT code, r²SCAN single point, 2 runs (9 atoms): 6 s (49 k-points) and 12 s (242 k-points) on 4 vCPUs (AMD EPYC).", "Our DFT code, r²SCAN single point with band energies, 3 runs (9 atoms): from 11 s (128 k-points, bands at 4 k-points) to 22 s (162 k-points, bands at 75 k-points) on 4 vCPUs (AMD EPYC), summing to 47 s.", "Our DFT code, HSE06 single point with band energies (9 atoms, 128 k-points, bands at 3 k-points): 1.9 min on 16 vCPUs (AMD EPYC).", "Our DFT code, HSE06 single point (9 atoms, 128 k-points): 57 s on 16 vCPUs (AMD EPYC).", "Our DFT code, r²SCAN DFPT Γ-point phonons, permittivity and Born charges with their ground state (9 atoms, 162 k-points, further k-points of its own for the field's response): 67 s on 16 vCPUs (AMD EPYC).", "pydefect, finite-size charge corrections, 11 runs: 2 to 5 s each on 4 vCPUs, summing to 36 s.", "Its runs, timed or not, include those on the perfect crystal, and the semilocal search for the defect's structures."]}}